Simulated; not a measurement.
{"formula": "NaSmTe2", "space_group": "R-3m", "property": "vacancy", "of": {"defect": "Te vacancy", "charge": 0}, "method": {"name": "r²SCAN+rVV10 supercell, relaxed in a fixed cell", "program": "our DFT code", "known_error": "In 25 pure metals the vacancy's energy was 0.3 eV from the measured one on average and up to 1.1 eV off, and five vacancies other than O's in compounds with a gap were 0.2 to 1.1 eV too low; no alloy or metallic compound was checked, and of magnetic compounds only two oxides, whose O vacancies were 0.3 and 0.9 eV too high."}, "notes": ["It is in a supercell of 64 atoms that repeats every 12.7 Å.", "The 4f electrons of Sm are held in the core, so a vacancy's electrons or holes can't change their number here. If they do in the real crystal, the vacancy takes less energy.", "In the compound the chemical potential of Te is at most its element's, and wherever it is lower, the vacancy costs less by as much.", "This functional tends to spread electrons that may really be localised, with a distortion and a deep level, and no starting structure was made to localise a single one.", "Only the neutral defect was calculated, though in a crystal with a gap a charged one may cost less.", "The values leave out spin–orbit coupling.", "The remaining notes are on the crystal's structure and ground state.", "Sm is calculated as trivalent, with its 4f electrons held in the core, so their moment and levels are left out. Its PAW file is pslibrary's, regenerated with an added f projector that was set by agreement with VASP.", "Sm's empty 4f level may really lie below the conduction band, and narrow the gap.", "The gap in r²SCAN+rVV10 is typically 20 to 30% too narrow, by our tests.", "With spin–orbit coupling a gap in r²SCAN+rVV10 is usually too narrow, so it needn't be nearer the real one than the gap without.", "The ground state's values with spin–orbit coupling are our DFT code's without it, plus the changes that VASP finds in r²SCAN, since our DFT code can't add it with our PAW files that hold 4f electrons in the core."], "caution": "The crystal's structure or ground state is in some doubt; see the notes after the results.", "structure": {"cell": {"a": 4.469, "c": 22.27}, "sites": [["Na", "3a", 0, 0, 0], ["Sm", "3b", 0, 0, 0.5], ["Te", "6c", 0, 0, 0.2467]], "relaxed_in": "r²SCAN+rVV10", "starting_structure": "a calculated one from the Materials Project"}, "values": {"formation_energy_with_its_atom_put_in_its_element_eV": 4.12, "the_same_with_no_atom_moved_eV": 4.28, "element_as": "trigonal Te (space group P3_121)", "change_of_net_moment_without_4f_moments_muB": null}, "ground_state": {"method": "r²SCAN+rVV10", "program": "our DFT code", "energy_above_hull_meV_per_atom": 0, "magnetic_order_without_4f_moments": "none"}, "notes_on_the_results": {"notes": ["Relaxing moves the nearest atoms: 3 Sm by 0.12 Å outwards; 3 Na by 0.04 Å outwards.", "It has a moment of 1.02 μB. This cell's electrons don't divide between the spins in whole numbers, as a lone defect's would, so its moment is unsure. The crystal's gap in r²SCAN+rVV10 is 1.38 eV, and the vacancy leaves 1.0 electrons in it, about 0.9 eV above the valence band, and 1.0 electrons in the conduction band or near it. Electrons or holes crowd the band of so small a cell, and an estimate of that, 0.12 eV, has been taken off the energy. Even so, the vacancy's energy can lie 0.5 eV from a lone one's.", "A learned potential (PET-OMat) gave DFT its first guess, and found no other low minimum by pushing the atoms around this vacancy.", "The remaining notes are on the crystal's structure and ground state.", "The ground state's band edges weren't searched for again with spin–orbit coupling, so its gap with that may be too wide."]}, "run_times": {"this_property": ["The learned potential PET-OMat, relaxations of a supercell with a vacancy (63 atoms, 1 defect position): 26 s on 16 vCPUs (AMD EPYC).", "Our DFT code, r²SCAN+rVV10 relaxation in a fixed cell, 3 runs (4 k-points): from 20 s (64 atoms, 4 steps) to 82 s (63 atoms, 7 steps) on 16 vCPUs (Intel Xeon), summing to 2.5 min.", "Our DFT code, r²SCAN+rVV10 single point, 4 runs (63 atoms, spin-polarised): from 30 s (4 k-points) to 4.5 min (3×3×3 k-mesh) on 16 vCPUs, summing to 6.6 min.", "Our DFT code, r²SCAN+rVV10 single point, 2 runs (4 atoms): 8 s (64 k-points) and 12 s (432 k-points) on 4 vCPUs (Intel Xeon).", "Together these used 2.6 vCPU-hours.", "Its runs, timed or not, include those on the perfect crystal, but not any shared ones behind its element's energy."]}}